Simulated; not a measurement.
{"formula": "MgCdSe2", "space_group": "R3m", "property": "point defect", "of": {"defect": "interstitial H"}, "method": {"name": "DD-RSH-CAM supercell at one k-point, with the atoms held where r²SCAN+rVV10 left them after a search in PBEsol, and corrected for its size", "program": "VASP 6.6.1, with our DFT code for the band gap and the permittivities, and pydefect 0.10.1 for the correction", "known_error": "Hydrogen's levels were 0.13 eV from measured ones on average in eight semiconductors."}, "notes": ["Charges from +1 to −1 were calculated, in a supercell of 48 atoms whose images lie 11.3 Å apart. There, at one mean-value k-point, away from Γ, VASP relaxed twelve defect structures with PBEsol, and then, with r²SCAN+rVV10, the best at each charge that the defect held. A relaxation stops, often at its first step in the second functional, once it is predicted to gain under 4 meV more in the first or 8 meV in the second, and that gain is counted. One that runs out of steps may have up to 50 meV left. The size correction (after Kumagai and Oba) uses a static permittivity of 7.9 to 8.1 by axis.", "Only its likeliest places were calculated, so a lower one may have been missed. Only the nearest neighbours are listed, so longer bonds may be left out.", "The remaining notes are on the crystal's structure and ground state.", "The gap in r²SCAN+rVV10 is typically 20 to 30% too narrow, by our tests."], "caution": "Some of these results are doubtful; see the notes after them.", "values": {"host_band_gap_eV": 3.02, "stable_charges": [1, -1], "transition_levels": [{"charges": "+1/-1", "above_valence_band_eV": 2.11, "below_conduction_band_eV": 0.91}]}, "structure": {"cell": {"a": 4.256, "c": 20.802}, "sites": [["Mg", "3a", 0, 0, 0], ["Cd", "3a", 0, 0, 0.4979], ["Se", "3a", 0, 0, 0.3709], ["Se", "3a", 0, 0, 0.8768]], "relaxed_in": "r²SCAN+rVV10", "starting_structure": "a calculated one from the Alexandria database"}, "ground_state": {"method": "r²SCAN+rVV10", "program": "our DFT code", "energy_above_hull_meV_per_atom": 15, "magnetic_order": "none"}, "notes_on_the_results": {"notes": ["VASP then ran DD-RSH-CAM on three of the defect's structures and on the perfect cell, with the atoms held. Those are the states that were stable in r²SCAN or might become so, and the hybrid hasn't tested any other charge. The valence-band top is the perfect cell's highest level, moved by r²SCAN's step from its k-point to the true top, and the gap of 3.0 eV is DD-RSH-CAM's by our DFT code. DD-RSH-CAM's share of exact exchange falls from 100% at short range to 19% at long range, which is the inverse of the crystal's electronic permittivity, and is half way between at 0.4 Å.", "As the Fermi level rises through the gap, the defect's charge goes from +1 to −1. (+1/−1) lies 2.11 eV above the valence-band top and 0.91 eV below the conduction-band bottom. It takes more than one electron at once (negative U), and there the charge 0 lies 0.68 eV higher.", "Counting from the valence-band top, the study from r²SCAN+rVV10's energies, in HSE06's gap of 2.3 eV, has (+1/−1) at 1.53 eV. That puts (+1/−1) 0.78 eV below HSE06's conduction-band bottom.", "At a charge of +1, it has 1 Se at 1.45 Å. At a charge of −1, it has 3 Mg at 2.03 Å.", "Another form of this crystal is 1 meV per atom lower, so this one may be unstable to a distortion that this supercell can't hold."]}, "run_times": {"this_property": ["Our DFT code, r²SCAN DFPT permittivity and Born charges with their ground state (4 atoms, 196 k-points, further k-points of its own for the field's response): 46 s on 4 vCPUs (AMD EPYC).", "Our DFT code, RPA@r²SCAN dielectric matrix at one q-point with its ground state (4 atoms, 4 k-points, 976 empty bands, 150 eV screening cutoff): 4 s on 16 vCPUs (AMD EPYC).", "Our DFT code, DD-RSH-CAM single point (4 atoms, 108 k-points): 14 s on 16 vCPUs (Intel Xeon).", "Our DFT code, r²SCAN single point, 2 runs (4 atoms): 6 s (108 k-points) and 9 s (392 k-points) on 4 vCPUs (AMD EPYC).", "Our DFT code, r²SCAN single point with band energies, 3 runs (4 atoms): from 6 s (108 k-points, bands at 3 k-points) to 9 s (108 k-points, bands at 68 k-points) on 4 vCPUs, summing to 21 s.", "Our DFT code, HSE06 single point (4 atoms, 108 k-points): 11 s on 16 vCPUs (Intel Xeon).", "Our DFT code, r²SCAN DFPT Γ-point phonons, permittivity and Born charges with their ground state (4 atoms, 196 k-points, further k-points of its own for the field's response): 69 s on 4 vCPUs (Intel Xeon).", "pydefect, finite-size charge corrections, 14 runs: 1 to 3 s each on 4 vCPUs, summing to 28 s.", "Its runs, timed or not, include those on the perfect crystal, and the semilocal search for the defect's structures."]}}